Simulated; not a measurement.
{"formula": "SrTe2F11", "space_group": "Ibam", "property": "dielectric response", "method": {"name": "r²SCAN finite displacements for the vibrations and the Born charges, by forces and Berry phases, and PBEsol perturbation theory for the electronic permittivity, at 0 K, in its magnetic order", "program": "dft", "known_error": "In our tests on magnetic insulators, nearly all with a U, PBEsol's electronic permittivity on its own structures was typically 17% above the measured one (17 crystals, whose mean errors ran from 5 to 40%), and in CrN, where it stood in as it does here, both permittivities were about 35% above those of one measured film."}, "notes": ["The values leave out spin–orbit coupling.", "The remaining notes are on the crystal's structure and ground state.", "r²SCAN can choose the wrong magnetic order, or give one to a crystal that really has none."], "caution": "The crystal's structure or ground state is in some doubt; see the notes after the results.", "structure": {"cell": {"a": 8.895, "b": 10.086, "c": 10.804}, "sites": [["Sr", "4a", 0, 0, 0.25], ["Te", "8j", 0.1592, 0.3229, 0], ["F", "4d", 0.5, 0, 0], ["F", "8j", 0.1704, 0.7137, 0], ["F", "16k", 0.0944, 0.1955, 0.1319], ["F", "16k", 0.2239, 0.0789, 0.3749]], "relaxed_in": "r²SCAN", "starting_structure": "a calculated one from the Alexandria database"}, "values": {"static_permittivity": null, "electronic_permittivity": null, "ionic_permittivity": null, "refractive_index": null, "principal_refractive_indices": null, "birefringence": null, "reflectance_below_the_gap": null, "electronic_polarisability_Å3_per_formula_unit": null, "static_permittivity_tensor": null, "electronic_permittivity_tensor": null, "born_charges_e": null, "infrared_active_frequencies_cm-1": null, "permittivity_that_each_adds": null, "other_optical_frequencies_cm-1": null, "highest_polar_longitudinal_frequency_cm-1": null}, "ground_state": {"method": "r²SCAN", "program": "dft", "energy_above_hull_meV_per_atom": 92, "magnetic_order": "antiferromagnetic"}, "notes_on_the_results": {"notes": ["Perturbation theory here doesn't take r²SCAN with spin, so the electronic permittivity is PBEsol's, on the same structure. HSE06 gave no electronic permittivity. One of its runs stopped before its end. So PBEsol stood in for HSE06. In our tests PBEsol+U's value was 8 to 34% above HSE06's in seven magnets, and 81% in one with a narrow gap, so it doesn't compare well with another crystal's in HSE06.", "The numbers that follow are only as calculated, and are too unsure to count as results. In PBEsol the least direct gap is only 0.27 eV, under our limit of 0.3 eV, below which the response to a field may not be converged.", "Electronic permittivity ε∞, with the ions held: 4.07 along a, 5.35 along b and 3.34 along c, with a mean of 4.26. Well below the gap and above the vibrations, the mean gives a refractive index of 2.063, and the birefringence is 0.485.", "Born charges in e, as means over directions: Sr +3.20 (principal values +2.82, +3.06 and +3.73), Te +4.42, F1 +0.64 (principal values −0.71, −0.35 and +2.98), F2 −1.09 (principal values −2.47, −0.45 and −0.36), F3 −1.46 (principal values −3.36, −0.60 and −0.41), F4 −1.17 (principal values −2.60, −0.51 and −0.39).", "The static permittivity is too unsure to count as a result. A vibration at Γ is imaginary, at 288i cm⁻¹, so in r²SCAN the crystal would distort, unless zero-point motion or heat holds it. The ions' response holds only at a minimum. Moving the atoms along the vibration at 288i cm⁻¹ would lower the space group to Ima2. From the electrons and the real vibrations alone, the static permittivity would be 8.36 along a, 10.2 along b and 7.12 along c, with a mean of 8.56. That leaves out a polar vibration that came out imaginary or at zero, so a real crystal's value may be far higher for a field along that vibration's dipole.", "Optical vibrations at Γ, without the longitudinal shift, run from 288i to 654 cm⁻¹, and number 81. Other imaginary ones lie at 288i cm⁻¹. The lowest optical vibration's kinetic energy is 99% F, and the highest one's 86% F and 14% Te. With the field that a long polar wave brings, the polar vibrations reach 638 cm⁻¹ at most, so the highest frequency is still the 654 of one that isn't polar.", "By site, the lowest vibration's kinetic energy is 85% F1.", "A comparison in PBEsol, on the crystal relaxed again, gave no result. One of its runs stopped before its end. That relaxation, and any run in PBEsol with phonons or Berry phases, count in this record's times, but not in its values.", "The remaining notes are on the crystal's structure and ground state.", "Where a spin is spread over several atoms, as here, the gap in r²SCAN was typically about half of HSE06's in our tests.", "By the formula's charges, its Te has a partly filled s shell, so in the real crystal those ions may split into two valences, and have no moments. In our tests the lowest forms of BaBiO₃, SrBiO₃ and BiO₂ had two Bi sites and no moments."]}, "run_times": {"this_property": ["r²SCAN finite-difference Γ-point phonons with their ground state (56 atoms, 54 k-points, spin-polarised): 3.1 h on 16 vCPUs (AMD EPYC).", "r²SCAN single point with Berry-phase polarisation, 25 runs (56 atoms, 80 k-points, spin-polarised): 30 s to 8.3 min each on 16 vCPUs, summing to 1.7 h.", "HSE06 single point (56 atoms, 12 k-points, spin-polarised): 2.3 min on 16 vCPUs (Intel Xeon).", "HSE06 DFPT permittivity and Born charges with their ground state, unfinished (56 atoms, 12 k-points, spin-polarised): 10 h on 32 vCPUs (Intel Xeon).", "PBEsol single point, 3 runs (56 atoms, spin-polarised): from 21 s (3×3×3 k-mesh) to 26 s (54 k-points) on 16 vCPUs (AMD EPYC), summing to 71 s.", "PBEsol single point with band energies, 4 runs (56 atoms, 54 k-points, spin-polarised): from 47 s (bands at 16 k-points) to 3.8 min (bands at 55 k-points) on 16 vCPUs, summing to 7.2 min.", "PBEsol DFPT permittivity and Born charges with their ground state (56 atoms, 54 k-points, 96-point k-mesh for the field's response in a reduced basis, spin-polarised): 30 min on 32 vCPUs (Intel Xeon).", "PBEsol relaxation (56 atoms, 24 k-points, spin-polarised, 7 steps): 53 s on 16 vCPUs (AMD EPYC).", "PBEsol DFPT Γ-point phonons, permittivity and Born charges with their ground state, unfinished (56 atoms, 54 k-points, spin-polarised): 2.4 h on 32 vCPUs (Intel Xeon).", "Together these used 492 vCPU-hours."]}}